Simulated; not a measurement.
{"material": "amorphous SiO₂/largely crystalline HfO₂ with an oxide layer of 50% B and 50% Ba, at 10.9×10¹⁴ cations/cm²", "family": "thinner and thicker dipole layers between amorphous silica and largely crystalline hafnia", "design": {"dopant": "B", "codopant": "Ba", "share": 50, "cations": 12}, "added_cations_1e14_per_cm2": {"B": 5.44, "Ba": 5.44}, "method": "Learned potentials made this structure. NEP89 quenched the two films, and PET-MAD relaxed them, and then, with every mass set to 25 u, melted the middle of the stack at 5000 K, held it at 3200 K for 4.5 ps, cooled it to 1400 K in 9 ps and then to 100 K, and relaxed it. r²SCAN at 500 eV (PAW, Γ point, dipole correction) then relaxed it for up to 12 steps, towards 0.12 eV/Å. Atoms tagged 0 stayed where the potentials put them, and those tagged 2 moved as one body. The undoped stacks' and crystalline oxides' values were calculated beforehand in the DFT code, with the same PAW files. A threshold shift is the vacuum step of a blank, which is the same stack with a layer of HfO₂, less this stack's. The blank's layer has as many cations as this one. What HSE06 adds to the blank is taken from a blank with eight. No cell was tested for whether bonds still join the silica to the hafnia.", "check_against_measurements": "At this dose the method failed its check. With La, Al and Y, mean shifts from the blank were 0.37 V off, where predicting no shift gives 0.29, though the three came out in the measured order. From the stack with no layer, which wasn't the check's zero, they were 0.20 V off. The measured values were interpolated or scaled from other doses, and the other elements and quantities are unchecked at this one. No measured shift was compared for B. No measured shift was compared for Ba.", "limits": "There is no silicon channel, gate metal or fixed charge, and the layer was put at the interface by hand. The potentials have no explicit long-range electrostatics. PET-MAD's energies favour large dipoles more than r²SCAN's do, so it probably exaggerates differences between layers. The slab's free faces can set its gap. The melt's height is fixed by an assumed volume for each oxide, which the added thickness mostly repeats.", "note": "This is one small glass. Its step scatters from glass to glass by 0.6 to 1.2 V, depending on the layer, so only the mean of many is a prediction. A state's shares are as the DFT code divides it among the atoms, and another division would give other shares.", "zero_of_the_shifts": "The blank only adds HfO₂ to HfO₂, which should shift nothing, yet its vacuum step lies 0.41 ± 0.05 V from that of the stack with no layer, for an unknown cause. So the zero of these shifts is unsure by about that much, and those from the blank were mostly more negative than the measured ones.", "threshold_shift_of_all_cells_V": {"mean": -1.171, "standard_error": 0.091, "cells": 126, "mean_from_the_stack_with_no_layer": -0.758}, "r2SCAN": {"vacuum_step_hafnia_less_silica_eV": -0.144, "slab_gap_eV": 4.069, "highest_filled_state_shares": {"Si": 0.0, "O": 0.95, "Hf": 0.05, "B": 0.0, "Ba": 0.0}, "lowest_empty_state_shares": {"Si": 0.12, "O": 0.66, "Hf": 0.02, "B": 0.03, "Ba": 0.16}, "threshold_shift_V": -2.417, "largest_force_left_eV_per_angstrom": 0.087, "dopants": {"B": {"effective_coordination_number": 2.92, "oxygen_bond_angstrom": 1.371, "share_of_its_oxygens_on_Si": 0.22, "share_of_its_oxygens_on_Hf": 0.67}, "Ba": {"effective_coordination_number": 5.18, "oxygen_bond_angstrom": 2.686, "share_of_its_oxygens_on_Si": 0.4, "share_of_its_oxygens_on_Hf": 0.56}}, "Si_O_Si_bridges": 44, "oxygens_on_one_Si": 8, "O_O_bonds": 0}, "structure_from_the_learned_potentials": {"cell_angstrom": [10.5, 10.5, 31.0], "elements": "Si O O O O O Si Si Si O O Si O O O O Si O Si O O Si Si O O O Si O O Si O O Si Si O Si O Si O O Si Si Si O O O O O Si O O O O O O O O O Si O O O Si O Si O Si O O O Si O Hf Hf Hf O O O O O O O O O O O O Hf Hf Hf O O Hf Hf Hf O Hf Hf O Hf Hf O O O O O Hf O O O Hf Hf O Hf O O O Hf O Hf O O O O O O O O Hf O O O O O O Hf Hf Hf O Hf O O O O O O B Ba B O B O O O Ba O Ba O O B O O Ba O O B O O Ba Ba B", "tags": "111000101110100101011000000101000111100011001001010100101011011010010101222211222112211111121122212121211122111121112212211112222212212122211122111111111111111111111111111", "positions_angstrom": [[7.759, 5.128, 11.131], [9.007, 5.288, 10.102], [4.644, 10.142, 10.344], [1.648, 9.165, 5.868], [3.771, 7.743, 5.491], [7.476, 1.032, 6.132], [3.567, 5.154, 13.402], [8.667, 5.42, 8.545], [4.831, 7.832, 13.226], [2.025, 2.031, 11.544], [2.529, 4.594, 12.341], [5.131, 8.196, 6.278], [0.761, 0.173, 13.004], [7.151, 5.95, 8.425], [3.136, 3.356, 7.434], [4.431, 3.97, 14.111], [9.757, 3.975, 6.522], [6.666, 3.661, 14.698], [4.71, 3.02, 7.406], [4.694, 2.77, 11.587], [1.933, 4.111, 9.767], [0.182, 9.459, 6.485], [2.316, 7.725, 6.187], [6.136, 0.165, 8.154], [9.752, 8.157, 6.147], [8.655, 4.036, 7.711], [6.038, 0.501, 6.594], [2.142, 9.911, 10.835], [9.465, 2.635, 5.717], [1.732, 3.618, 11.311], [4.958, 1.707, 6.468], [1.26, 6.576, 5.768], [10.224, 6.617, 6.332], [3.536, 9.143, 10.931], [6.864, 3.912, 10.594], [5.741, 2.74, 10.438], [9.429, 4.442, 16.085], [5.891, 5.716, 7.436], [1.317, 1.88, 8.735], [0.708, 3.971, 7.239], [6.131, 10.403, 9.744], [4.145, 6.542, 15.677], [0.189, 0.71, 8.894], [9.818, 6.382, 7.904], [8.836, 8.342, 12.029], [0.458, 9.828, 8.06], [9.933, 0.17, 5.769], [6.63, 1.28, 10.501], [9.016, 1.282, 6.485], [0.192, 3.842, 11.765], [6.062, 6.858, 6.262], [10.485, 0.601, 10.495], [9.345, 1.273, 8.106], [4.539, 5.926, 8.327], [3.568, 7.724, 10.149], [2.402, 7.455, 7.797], [8.398, 4.798, 12.573], [9.585, 5.311, 5.594], [1.282, 0.581, 11.569], [3.663, 6.691, 17.22], [4.741, 8.423, 7.848], [6.259, 8.429, 12.75], [9.798, 4.14, 13.079], [5.104, 2.772, 8.95], [7.362, 8.079, 11.539], [5.697, 9.625, 5.771], [1.774, 3.389, 8.305], [6.98, 6.549, 11.162], [5.662, 4.224, 6.836], [3.734, 8.822, 12.522], [3.788, 7.325, 8.604], [7.039, 9.168, 10.313], [4.323, 4.482, 25.07], [7.823, 9.734, 25.088], [6.072, 1.817, 23.973], [7.823, 0.702, 23.695], [2.61, 7.433, 21.811], [1.004, 8.032, 19.442], [6.074, 8.44, 25.457], [4.324, 3.229, 23.485], [7.826, 8.484, 23.502], [3.953, 0.343, 15.448], [5.903, 0.536, 18.378], [6.07, 5.629, 25.502], [6.069, 0.383, 25.509], [7.698, 10.452, 20.158], [9.492, 9.801, 18.227], [4.41, 8.271, 21.265], [3.698, 3.502, 21.144], [6.521, 5.825, 20.156], [6.154, 7.183, 21.799], [4.323, 0.701, 23.688], [8.329, 2.782, 15.588], [0.935, 2.031, 21.027], [4.322, 9.736, 25.084], [0.822, 0.703, 23.688], [0.822, 4.483, 25.075], [7.841, 3.056, 21.389], [4.325, 8.481, 23.501], [4.188, 10.466, 17.291], [7.821, 4.481, 25.073], [7.035, 2.693, 17.184], [2.572, 0.386, 25.506], [6.142, 1.995, 21.788], [7.507, 7.579, 19.633], [7.672, 2.609, 19.362], [2.574, 7.072, 23.982], [9.569, 3.19, 25.448], [9.543, 2.094, 21.777], [4.581, 7.072, 19.449], [5.621, 0.564, 20.362], [0.837, 8.357, 21.394], [9.576, 8.442, 25.458], [7.704, 8.685, 21.257], [3.992, 9.81, 20.11], [0.796, 10.263, 20.95], [7.823, 5.957, 23.689], [9.572, 1.82, 23.977], [6.821, 4.727, 18.458], [9.574, 7.073, 23.983], [2.574, 5.63, 25.503], [5.234, 4.697, 21.122], [9.51, 7.7, 21.77], [3.55, 1.996, 17.519], [2.718, 1.782, 21.892], [2.574, 3.19, 25.44], [0.818, 3.23, 23.491], [9.574, 0.385, 25.509], [2.573, 1.819, 23.971], [7.822, 3.23, 23.488], [8.08, 4.912, 20.952], [9.572, 5.63, 25.503], [0.824, 5.954, 23.689], [10.383, 6.63, 16.015], [0.823, 8.48, 23.501], [7.987, 0.71, 18.128], [0.823, 9.737, 25.084], [6.073, 7.072, 23.981], [6.071, 3.188, 25.442], [0.814, 10.038, 18.852], [0.86, 1.58, 19.121], [9.356, 1.577, 16.776], [4.324, 5.955, 23.684], [2.573, 8.442, 25.455], [9.542, 2.762, 13.861], [4.544, 6.292, 12.755], [7.978, 10.32, 15.333], [8.177, 7.676, 17.134], [4.448, 7.492, 18.143], [2.191, 10.022, 17.431], [7.142, 3.423, 18.328], [10.48, 5.255, 14.073], [1.731, 3.903, 20.799], [5.922, 9.612, 21.739], [5.136, 1.388, 13.606], [7.365, 10.062, 16.537], [1.484, 5.533, 18.684], [2.928, 5.922, 14.735], [8.88, 9.487, 14.778], [5.576, 4.379, 14.846], [3.47, 4.032, 18.87], [4.337, 2.139, 19.776], [1.405, 1.483, 15.875], [7.556, 0.997, 14.673], [5.007, 8.563, 17.588], [10.095, 5.45, 15.452], [5.439, 5.532, 15.61], [4.626, 7.873, 14.84], [0.226, 8.068, 13.776], [8.681, 0.49, 12.425], [3.776, 2.744, 18.613]]}, "structure_after_r2SCAN": {"cell_angstrom": [10.5, 10.5, 31.0], "elements": "Si O O O O O Si Si Si O O Si O O O O Si O Si O O Si Si O O O Si O O Si O O Si Si O Si O Si O O Si Si Si O O O O O Si O O O O O O O O O Si O O O Si O Si O Si O O O Si O Hf Hf Hf O O O O O O O O O O O O Hf Hf Hf O O Hf Hf Hf O Hf Hf O Hf Hf O O O O O Hf O O O Hf Hf O Hf O O O Hf O Hf O O O O O O O O Hf O O O O O O Hf Hf Hf O Hf O O O O O O B Ba B O B O O O Ba O Ba O O B O O Ba O O B O O Ba Ba B", "tags": "111000101110100101011000000101000111100011001001010100101011011010010101222211222112211111121122212121211122111121112212211112222212212122211122111111111111111111111111111", "positions_angstrom": [[7.692, 5.17, 11.128], [8.963, 5.252, 10.106], [4.684, 10.151, 10.312], [1.648, 9.165, 5.868], [3.771, 7.743, 5.491], [7.476, 1.032, 6.132], [3.443, 5.293, 13.286], [8.667, 5.42, 8.545], [4.816, 7.886, 13.212], [1.902, 2.135, 11.556], [2.472, 4.766, 12.158], [5.131, 8.196, 6.278], [0.693, 0.249, 13.004], [7.151, 5.95, 8.425], [3.136, 3.356, 7.434], [4.148, 4.054, 14.062], [9.757, 3.975, 6.522], [6.393, 3.771, 14.61], [4.71, 3.02, 7.406], [4.68, 2.615, 11.609], [1.795, 4.152, 9.741], [0.182, 9.459, 6.485], [2.316, 7.725, 6.187], [6.136, 0.165, 8.154], [9.752, 8.157, 6.147], [8.655, 4.036, 7.711], [6.038, 0.501, 6.594], [2.18, 10.043, 10.842], [9.465, 2.635, 5.717], [1.597, 3.71, 11.301], [4.958, 1.707, 6.468], [1.26, 6.576, 5.768], [10.224, 6.617, 6.332], [3.542, 9.208, 10.914], [6.736, 3.993, 10.615], [5.72, 2.724, 10.459], [9.057, 4.574, 16.101], [5.891, 5.716, 7.436], [1.317, 1.88, 8.735], [0.708, 3.971, 7.239], [6.175, 10.433, 9.749], [3.894, 6.642, 15.593], [0.189, 0.71, 8.894], [9.818, 6.382, 7.904], [8.832, 8.413, 12.138], [0.458, 9.828, 8.06], [9.933, 0.17, 5.769], [6.686, 1.325, 10.447], [9.016, 1.282, 6.485], [0.105, 3.939, 11.883], [6.062, 6.858, 6.262], [10.453, 0.606, 10.488], [9.345, 1.273, 8.106], [4.539, 5.926, 8.327], [3.532, 7.782, 10.129], [2.402, 7.455, 7.797], [8.278, 4.845, 12.591], [9.585, 5.311, 5.594], [1.237, 0.645, 11.573], [3.239, 6.731, 17.064], [4.741, 8.423, 7.848], [6.255, 8.468, 12.764], [9.66, 4.229, 13.17], [5.104, 2.772, 8.95], [7.388, 8.139, 11.578], [5.697, 9.625, 5.771], [1.774, 3.389, 8.305], [6.999, 6.633, 11.128], [5.662, 4.224, 6.836], [3.734, 8.88, 12.498], [3.788, 7.325, 8.604], [7.1, 9.224, 10.336], [3.453, 4.588, 25.002], [6.953, 9.841, 25.02], [5.202, 1.924, 23.905], [6.953, 0.809, 23.628], [1.755, 7.572, 21.724], [0.244, 8.274, 19.39], [5.204, 8.547, 25.389], [3.454, 3.336, 23.417], [6.956, 8.59, 23.435], [3.314, 0.395, 15.448], [5.228, 0.686, 18.261], [5.2, 5.736, 25.435], [5.199, 0.49, 25.441], [6.912, 10.506, 20.104], [8.804, 9.972, 18.327], [3.571, 8.398, 21.194], [3.056, 3.498, 21.166], [5.78, 5.91, 20.056], [5.277, 7.24, 21.695], [3.453, 0.808, 23.62], [7.98, 2.91, 15.616], [0.102, 2.314, 21.071], [3.452, 9.843, 25.017], [-0.048, 0.81, 23.621], [-0.048, 4.59, 25.008], [6.896, 3.308, 21.348], [3.455, 8.588, 23.434], [3.461, 10.622, 17.328], [6.951, 4.588, 25.006], [6.527, 2.806, 17.084], [1.702, 0.493, 25.438], [5.259, 2.03, 21.748], [6.72, 7.668, 19.549], [6.846, 2.695, 19.339], [1.704, 7.178, 23.914], [8.699, 3.296, 25.381], [8.642, 2.308, 21.707], [3.766, 7.149, 19.38], [4.888, 0.641, 20.287], [-0.01, 8.549, 21.333], [8.706, 8.549, 25.391], [6.872, 8.756, 21.201], [3.239, 9.902, 19.956], [0.016, 10.465, 20.972], [6.953, 6.064, 23.622], [8.702, 1.927, 23.909], [6.087, 4.806, 18.368], [8.704, 7.18, 23.916], [1.704, 5.737, 25.435], [4.834, 4.494, 21.112], [8.67, 7.846, 21.696], [2.887, 2.218, 17.429], [1.901, 1.886, 21.836], [1.704, 3.297, 25.373], [-0.052, 3.336, 23.423], [8.704, 0.492, 25.442], [1.703, 1.926, 23.904], [6.952, 3.337, 23.42], [7.398, 5.102, 20.806], [8.702, 5.737, 25.435], [-0.046, 6.061, 23.621], [10.12, 6.712, 16.14], [-0.047, 8.587, 23.434], [7.302, 0.843, 18.114], [-0.047, 9.843, 25.016], [5.203, 7.179, 23.914], [5.201, 3.295, 25.374], [0.119, 10.333, 18.887], [0.105, 1.852, 19.18], [8.845, 1.687, 16.861], [3.454, 6.062, 23.617], [1.703, 8.549, 25.388], [9.387, 2.855, 13.963], [4.547, 6.353, 12.707], [7.73, 10.465, 15.356], [7.884, 7.834, 17.232], [3.792, 7.605, 18.077], [1.456, 10.248, 17.418], [6.447, 3.514, 18.256], [10.28, 5.362, 14.181], [1.13, 4.092, 20.845], [5.092, 9.694, 21.675], [4.841, 1.418, 13.81], [6.936, 10.161, 16.438], [1.058, 5.806, 18.791], [2.726, 6.137, 14.52], [8.763, 9.711, 14.913], [5.289, 4.455, 14.808], [2.956, 4.172, 18.93], [3.517, 2.124, 19.719], [0.888, 1.594, 15.698], [7.326, 1.117, 14.623], [4.27, 8.74, 17.6], [9.812, 5.557, 15.537], [5.132, 5.57, 15.604], [4.562, 7.94, 14.821], [0.144, 8.201, 14.002], [8.59, 0.584, 12.476], [3.109, 2.879, 18.586]]}, "run_times": ["melt and quench of 2 cells with the learned potential PET-MAD, 64 runs (171 atoms): 2,115 to 7,243 s each on 4 vCPUs (AMD EPYC, Intel Xeon).", "r²SCAN relaxation, 126 runs (171 atoms): 145 to 894 s each on 16 vCPUs (AMD EPYC, Intel Xeon).", "HSE06 single point, 4 runs (171 atoms): 556 to 896 s each on 16 vCPUs (AMD EPYC, Intel Xeon)."]}